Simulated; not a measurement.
{"material": "amorphous Ga₇₄In₁₆Zn₁₀ oxide", "family": "amorphous oxide semiconductors", "design": {"base": "Ga", "second": "In", "second_percent": 16, "third": "Zn", "third_percent": 10, "fourth": null, "fourth_percent": 0}, "nominal_atomic_percent": {"Ga": 30.2, "In": 6.53, "O": 59.18, "Zn": 4.08}, "method": "One cell of this glass, which learned potentials quenched from the melt and DFT then relaxed. One cell's values scatter about the glass's. Springs kept the hot anions from pairing. So fast a quench leaves more disorder than a real glass has, and the composition may really crystallise or unmix. VASP then calculated the cells in r²SCAN+rVV10 at one k-point, without spin. A cell counts as relaxed if no force is over 0.15 eV/Å. A learned potential proposes how the ions follow a strain or a field, and directions in which it slides are pinned. That can leave one cell's modulus a fifth too high. The moduli are Voigt's averages, an upper bound. Neighbours are counted within 1.32 times the cation's usual distance to its three nearest anions, and their means are over the cations. The mean bond length averages each kind of bond's median. The formation energy is from the elements' crystals and molecules, whose runs had their own cutoff and k-meshes, with no correction. The electrons' responses are plain r²SCAN's. The spectrum is of independent electrons on a finer mesh, with the empty bands raised by HSE06's shift. Tauc's line is fitted where α is 30,000 to 200,000 per cm, and no gap is given where it ends well below the cells' lowest transitions. The index is at 633 nm, from ε∞ in a finite field, with that spectrum's dispersion.", "check_against_measurements": {"summary": "Against measurements on dense films and bulk glasses of oxides and oxynitrides, this method's mean error, and its root-mean-square error in a change, were: density 1% low and 5% (45 cases); Young's modulus 18% low and 21% (29 cases); index 1% high and 3% (34 cases); dielectric constant κ 3% low and 37% (76 cases); Tauc gap 13% low and 23% (31 cases, and 1 with no value). Over amorphous materials of all sorts, they were 1% high and 2% for 50 bond lengths, and 1% high and 13% for 53 coordination numbers. No formation energy or thermal conductivity was compared.", "properties": {"density": {"bar": "met", "least_change_taken_as_resolved": "12%"}, "Young's modulus": {"bar": "missed, with an error in a change of 21% (23% among films), against a bar of 11% and 64% for predicting no change", "least_change_taken_as_resolved": "26%"}, "refractive index": {"bar": "missed, with an error in a change of 4.1% among films, against a bar of 3.5% and 19% for predicting no change", "least_change_taken_as_resolved": "7%"}, "dielectric constant κ": {"bar": "missed, with an error in a change of 37% (45% among films), against a bar of 15% and 90% for predicting no change", "least_change_taken_as_resolved": "57%"}, "mean bond length": {"bar": "missed, with an error in a change of 2.7% among films, against a bar of 2% and 22% for predicting no change", "least_change_taken_as_resolved": "4%"}, "mean coordination number": {"bar": "missed, with an error in a change of 13% (15% among films), against a bar of 10% and 69% for predicting no change", "least_change_taken_as_resolved": "17%"}}}, "atoms_in_the_cell": {"Ga": 29, "In": 7, "O": 58, "Zn": 4}, "density_g_per_cm3": 5.673, "youngs_modulus_gpa": 115.354, "mean_coordination": 4.675, "mean_bond_length_angstrom": 1.957, "formation_energy_ev_per_atom": -1.918, "bulk_modulus_gpa": 99.789, "shear_modulus_gpa": 44.118, "failures": [], "structure_from_the_learned_potential": {"cubic_cell_side_angstrom": 10.586, "positions_angstrom": {"Ga": [[9.293, 3.502, 1.394], [2.995, 6.214, 3.148], [7.716, 2.156, 3.566], [9.969, 3.263, 8.756], [8.652, 3.955, 6.02], [2.239, 0.625, 4.837], [2.642, 8.087, 5.814], [6.987, 6.4, 0.63], [6.169, 3.454, 1.191], [10.177, 1.243, 6.03], [9.502, 9.457, 1.313], [5.94, 2.062, 6.387], [0.221, 0.134, 8.946], [9.558, 9.36, 4.715], [4.346, 1.139, 1.995], [2.381, 2.253, 9.709], [6.536, 4.255, 8.64], [10.425, 1.296, 2.792], [5.928, 6.972, 3.737], [2.626, 8.443, 9.84], [1.697, 3.965, 5.383], [6.882, 9.975, 2.639], [0.489, 6.508, 0.998], [7.208, 8.756, 9.809], [4.475, 4.885, 6.345], [9.704, 6.613, 8.994], [4.673, 8.414, 1.462], [10.557, 6.584, 6.127], [4.82, 7.695, 8.137]], "In": [[7.358, 6.625, 6.637], [2.325, 3.651, 1.642], [1.719, 9.3, 2.603], [2.04, 5.535, 8.631], [9.076, 6.32, 3.322], [8.03, 1.1, 10.474], [5.036, 0.618, 9.518]], "O": [[6.974, 10.483, 9.048], [3.045, 9.935, 5.872], [9.315, 7.243, 7.335], [2.439, 4.054, 10.062], [3.099, 0.407, 3.228], [5.814, 7.753, 0.093], [8.896, 10.327, 6.097], [8.642, 9.652, 3.165], [7.264, 2.839, 5.287], [6.822, 7.92, 5.108], [1.49, 7.226, 6.909], [3.443, 6.929, 9.152], [6.12, 1.907, 0.267], [8.784, 3.105, 10.176], [0.572, 1.963, 9.369], [2.918, 1.776, 0.844], [9.432, 10.105, 9.944], [0.39, 10.576, 1.614], [1.754, 9.93, 9.416], [4.358, 7.707, 6.323], [5.487, 5.584, 7.715], [10.063, 7.597, 4.658], [4.163, 9.338, 8.818], [5.842, 0.244, 6.287], [9.66, 5.366, 1.503], [5.126, 5.547, 4.722], [8.2, 5.454, 5.013], [2.395, 7.743, 3.997], [5.476, 8.883, 3.178], [8.763, 1.58, 1.848], [0.385, 2.974, 2.127], [4.885, 10.278, 0.955], [4.616, 3.157, 2.201], [1.399, 2.152, 5.36], [4.546, 3.08, 5.733], [9.472, 1.843, 4.314], [7.633, 9.619, 0.936], [6.672, 8.131, 8.025], [6.244, 1.054, 3.117], [0.678, 0.258, 7.176], [10.449, 7.955, 1.943], [7.576, 3.718, 2.388], [4.603, 6.63, 2.371], [8.015, 4.807, 7.666], [0.611, 10.326, 4.258], [2.838, 8.383, 1.098], [10.572, 4.977, 8.642], [6.187, 2.547, 8.156], [7.271, 6.698, 2.413], [9.486, 2.632, 7.08], [2.694, 4.724, 6.782], [3.497, 1.532, 8.483], [8.349, 7.181, 10.137], [2.693, 4.452, 3.847], [1.944, 5.721, 1.715], [0.057, 4.811, 5.557], [0.75, 7.1, 9.862], [6.414, 4.792, 10.486]], "Zn": [[5.27, 9.275, 5.335], [2.714, 10.506, 7.717], [4.748, 3.789, 3.958], [7.347, 9.98, 7.151]]}}, "structure_relaxed_by_dft": {"cubic_cell_side_angstrom": 10.553, "positions_angstrom": {"Ga": [[9.258, 3.502, 1.376], [2.997, 6.191, 3.108], [7.677, 2.157, 3.548], [9.907, 3.279, 8.712], [8.643, 3.938, 5.962], [2.255, 0.612, 4.838], [2.646, 8.016, 5.81], [6.965, 6.392, 0.626], [6.13, 3.459, 1.187], [10.169, 1.232, 6.001], [9.455, 9.424, 1.323], [5.904, 2.058, 6.38], [0.197, 0.098, 8.904], [9.524, 9.318, 4.721], [4.357, 1.129, 1.985], [2.335, 2.188, 9.669], [6.552, 4.234, 8.626], [10.397, 1.307, 2.776], [5.933, 6.961, 3.724], [2.564, 8.405, 9.815], [1.712, 3.946, 5.371], [6.836, 9.927, 2.651], [0.499, 6.5, 0.977], [7.221, 8.748, 9.768], [4.472, 4.919, 6.334], [9.685, 6.639, 8.957], [4.647, 8.364, 1.433], [10.526, 6.554, 6.118], [4.826, 7.642, 8.168]], "In": [[7.326, 6.604, 6.601], [2.342, 3.63, 1.618], [1.714, 9.281, 2.605], [2.047, 5.503, 8.616], [9.077, 6.325, 3.289], [7.991, 1.104, 10.43], [4.999, 0.608, 9.49]], "O": [[6.942, 10.474, 9.008], [3.075, 9.864, 5.843], [9.273, 7.254, 7.298], [2.403, 4.002, 10.015], [3.091, 0.417, 3.217], [5.792, 7.732, 0.048], [8.862, 10.314, 6.084], [8.608, 9.637, 3.172], [7.218, 2.842, 5.262], [6.834, 7.938, 5.09], [1.477, 7.211, 6.938], [3.435, 6.882, 9.177], [6.073, 1.889, 0.298], [8.708, 3.119, 10.126], [0.513, 1.939, 9.327], [2.921, 1.744, 0.83], [9.372, 10.01, 9.9], [0.385, 10.544, 1.597], [1.757, 9.962, 9.459], [4.356, 7.608, 6.331], [5.503, 5.581, 7.722], [10.081, 7.571, 4.639], [4.122, 9.3, 8.773], [5.802, 0.242, 6.26], [9.627, 5.361, 1.465], [5.18, 5.524, 4.713], [8.194, 5.458, 4.97], [2.399, 7.706, 3.985], [5.41, 8.847, 3.188], [8.726, 1.588, 1.828], [0.397, 2.978, 2.103], [4.868, 10.217, 0.944], [4.578, 3.17, 2.198], [1.408, 2.135, 5.377], [4.512, 3.092, 5.735], [9.445, 1.88, 4.298], [7.586, 9.597, 0.944], [6.673, 8.119, 7.992], [6.195, 1.052, 3.11], [0.693, 0.191, 7.135], [10.414, 7.925, 1.955], [7.543, 3.733, 2.386], [4.622, 6.572, 2.333], [8.022, 4.788, 7.627], [0.609, 10.307, 4.253], [2.804, 8.332, 1.115], [10.544, 4.99, 8.66], [6.176, 2.527, 8.153], [7.278, 6.747, 2.396], [9.457, 2.61, 7.047], [2.687, 4.743, 6.76], [3.48, 1.526, 8.421], [8.338, 7.169, 10.115], [2.696, 4.444, 3.837], [1.947, 5.691, 1.678], [0.057, 4.775, 5.563], [0.767, 7.153, 9.821], [6.378, 4.79, 10.451]], "Zn": [[5.209, 9.235, 5.323], [2.71, 10.441, 7.692], [4.759, 3.77, 3.96], [7.31, 9.933, 7.113]]}}, "run_times": ["melt and quench on the learned potential PET-MAD-S 1.6 (with VASP's single points, to correct its pressure), 6 runs (98 to 103 atoms): 3,128 to 4,544 s each on 16 vCPUs (AMD EPYC).", "r²SCAN+rVV10 relaxation in VASP, 6 runs (98 to 103 atoms): 1,105 to 4,622 s each on 16 vCPUs (AMD EPYC).", "r²SCAN response to a field in VASP, 4 runs (98 to 103 atoms): 1,813 to 3,137 s each on 16 vCPUs (AMD EPYC, Intel Xeon).", "r²SCAN+rVV10 force constants in VASP, 4 runs (98 to 103 atoms): 1,413 to 2,549 s each on 16 vCPUs (AMD EPYC, Intel Xeon).", "r²SCAN+rVV10 elastic constants in VASP, 6 runs (98 to 103 atoms): 2,590 to 4,509 s each on 16 vCPUs (AMD EPYC).", "HSE06 levels in VASP, 4 runs (98 to 103 atoms): 380 to 962 s each on 16 vCPUs (AMD EPYC).", "r²SCAN optical spectrum in VASP, 4 runs (98 to 103 atoms): 1,164 to 2,980 s each on 16 vCPUs (AMD EPYC, Intel Xeon)."]}